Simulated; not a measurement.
{"property": "core-level binding energies and their shifts (XPS)", "surface": "Ru(0001), with a full layer of H in fcc hollows", "species": "RuO4 (ruthenium tetroxide), adsorbed whole. 1 of its O is bonded to 3 Ru of the surface; 1 of its O is bonded to 1 Ru of the surface. Within the slab 3 Ru–H bonds opened and 1 Ru–H bond formed.", "structure_from": "r²SCAN+rVV10 in our DFT code relaxed it, after a search with a learned potential. It's the lowest structure found in which the adsorbate stays whole, but the search also met a lower product of a reaction. In that functional it lies at -1.06 eV from the clean slab and the free adsorbate.", "series": ["Core levels after adsorption of compounds of Ru on Ru(0001), with a full layer of H in fcc hollows, changing the ligands", "Core levels after adsorption of RuO4 on Ru(0001), changing how the surface is ended"], "slab": "The slab was cut from the bulk crystal, with 4 atomic layers. The lowest 2 are held at the bulk's places. Here its cell has 65 Ru, 16 H and 4 O in all, on 1.01 nm², which makes 0.99 of the added species per nm².", "definition": "A binding energy is the energy that takes one electron out of that atom's core shell, with the other electrons relaxed and the nuclei held, as in the main line of an X-ray photoelectron spectrum (XPS). It counts from the Fermi level. For a shift from a gas, the clean face's work function is added. A shift is this line less the other, so that a positive one is a higher binding energy. Its initial-state part is the change in the depth of the shell's Kohn–Sham level without a hole, and its final-state part is the rest, which is negative where the hole is better screened. Satellites, multiplets and vibrations are left out.", "method": "Plane-wave PAW DFT in VASP 6.6.1, in r²SCAN, RPBE and PBEsol, all on that one structure, with a cutoff of 450 eV, real-space projectors, Gaussian smearing of 0.15 eV, a shifted 3×3 mesh, and the Coulomb kernel cut off across the vacuum. The PAW files are Ru, H and O. Each energy is the difference of two self-consistent total energies, with and without the hole (ΔSCF). The hole is spherical and has no spin, and the rest of the core is frozen. The runs have no spin. The electron goes to the Fermi level. Our own classical correction, for a charge and its mirror image with the calculated dipole, takes out the repulsion of the hole's periodic images. Charges are Bader's, from critic2, and count the hole's own. They're only a rough guide to a shift, since a hole makes its atom's basin swell, and the border between two atoms of one element moves easily. So a species' gain of Bader electrons overstates what the hole draws from the slab, most of all where its atom is bonded to the surface. A bond here is a distance within about 0.4 Å of the sum of two covalent radii.", "scale": "The calculation gives only differences, so each functional is made to match one measured line of each element, which no shift depends on: Ru 3d5/2 at 280 eV from the Fermi level in ruthenium (as given by the X-Ray Data Booklet); O 1s at 539.9 eV in H2O gas (as given by Ozaki et al., 2016).", "known_errors": "Our lab check was on faces of metals, clean and with atoms or small molecules. r²SCAN missed 19 measured shifts of the substrate's own top atoms by 0.07 eV on average, or 20% of their mean size (RPBE by 0.06 eV and PBEsol by 0.06 eV), and by 0.1 at most, and had the right sign in 15 of the 15 of 0.2 eV or more. It missed 34 binding energies by 0.20 eV on average, or 0.05% (RPBE by 0.26 eV and PBEsol by 0.27 eV), and by 0.7 at most. In a change of those from one species or surface to another it missed by 0.29 eV, or 23% of the changes' mean size. That met our own marks. It had no case like this one, with such a species on this sort of substrate, so these values' errors may be larger. A transition metal's own line in a compound is less sure: r²SCAN missed 6 measured shifts of Ti, Cr, Fe and Co between gases by 0.45 eV on average, or 18% (HSE06 by 0.30 eV). On the molecules by which we chose the PAW files, r²SCAN's shifts differed on average from those of all-electron PySCF, whose whole core relaxes, by 0.34 eV for Ru (5%; 3 molecules; 0.07 eV in the final-state part alone) and 0.03 eV for O (2%; 8 molecules; 0.05 eV in the final-state part alone). In tests on Al, Cu or Ru, a line moved by 0.02 eV on average and 0.07 at most with the holes twice as far apart, at the same coverage (6 holes, in PBEsol); by 0.01 eV on average and 0.02 at most with a finer k-mesh (6 holes, in PBEsol); by 0.04 eV on average and 0.14 at most with a cutoff of 600 eV and exact projectors (6 holes, in r²SCAN). At the top of a tall species the holes' distance moved one by 0.11 eV. No thicker slab of a metal was tested. No shift of a surface species from a free molecule was checked against measurements, and such a one also has the error of the face's vacuum level. The lines are for this coverage, and include the field of the species in the other cells. In three PBEsol tests outside metals, a quarter of the coverage moved a line by 0.14 to 0.37 eV, or 14 to 27% of the species' change to the vacuum level. A line also depends on its structure: bonds 0.02 Å shorter moved one molecule's Hf 4f by 0.22 eV.", "substrate": {"about": "Its own lines are of a hole in a supercell of 96 atoms of the bulk crystal, at the slab's calculated lattice. The scales' crystals have lattices of their own, so even a pure metal's line can differ a little from the one that sets its scale.", "binding_energy_eV": {"Ru 3d5/2": {"r²SCAN": 279.99, "RPBE": 280.0, "PBEsol": 279.99}}, "clean_face's_work_function_eV": {"r²SCAN": 5.0, "RPBE": 4.84, "PBEsol": 5.03}, "work_function_with_the_species_in_r²SCAN_eV": 5.65}, "lines": [{"line": "Ru 3d5/2", "atom": "Ru1", "which_is": "Ru in RuO4, bonded to 4 O", "atoms_like_it_with_itself": 1, "bond_lengths_ang": {"O": [1.68, 1.68, 1.82, 1.92]}, "height_over_the_clean_face's_outermost_heavy_atom_ang": 3.1, "binding_energy_eV": {"r²SCAN": 282.99, "RPBE": 282.69, "PBEsol": 282.61}, "shifts": [{"from": "the substrate's own line", "eV": {"r²SCAN": 2.99, "RPBE": 2.69, "PBEsol": 2.62}, "initial-state_part_in_r²SCAN_eV": 2.97, "final-state_part_in_r²SCAN_eV": 0.02}, {"from": "free RuO4's Ru bonded to 4 O", "eV": {"r²SCAN": -7.66, "RPBE": -7.36, "PBEsol": -7.2}, "initial-state_part_in_r²SCAN_eV": -3.28, "final-state_part_in_r²SCAN_eV": -4.38}], "in_r²SCAN": {"bader_charge_without_and_with_the_hole_e": [1.9, 1.42], "species'_gain_of_bader_electrons_with_the_hole": 1.11, "correction_for_the_hole's_images_already_included_eV": -0.01}}, {"line": "O 1s", "atom": "O2", "which_is": "O in RuO4, bonded to Ru, and to 3 Ru of the surface", "atoms_like_it_with_itself": 1, "bond_lengths_ang": {"Ru": [1.92], "surface Ru": [2.11, 2.11, 2.27]}, "height_over_the_clean_face's_outermost_heavy_atom_ang": 1.5, "binding_energy_eV": {"r²SCAN": 530.59, "RPBE": 530.67, "PBEsol": 530.95}, "shifts": [{"from": "free RuO4's O bonded to Ru", "eV": {"r²SCAN": -3.72, "RPBE": -3.64, "PBEsol": -3.44}, "initial-state_part_in_r²SCAN_eV": -0.6, "final-state_part_in_r²SCAN_eV": -3.12}], "in_r²SCAN": {"bader_charge_without_and_with_the_hole_e": [-0.9, -0.66], "species'_gain_of_bader_electrons_with_the_hole": 0.79, "correction_for_the_hole's_images_already_included_eV": 0.0}}, {"line": "O 1s", "atom": "O3", "which_is": "O in RuO4, bonded to Ru, and to Ru of the surface", "atoms_like_it_with_itself": 1, "bond_lengths_ang": {"Ru": [1.82], "surface Ru": [2.12]}, "height_over_the_clean_face's_outermost_heavy_atom_ang": 2.2, "binding_energy_eV": {"r²SCAN": 529.14, "RPBE": 529.27, "PBEsol": 529.52}, "shifts": [{"from": "free RuO4's O bonded to Ru", "eV": {"r²SCAN": -5.17, "RPBE": -5.04, "PBEsol": -4.86}, "initial-state_part_in_r²SCAN_eV": -1.78, "final-state_part_in_r²SCAN_eV": -3.39}], "in_r²SCAN": {"bader_charge_without_and_with_the_hole_e": [-0.77, -0.6], "species'_gain_of_bader_electrons_with_the_hole": 0.85, "correction_for_the_hole's_images_already_included_eV": 0.0}}, {"line": "O 1s", "atom": "O4", "which_is": "O in RuO4, bonded to Ru", "atoms_like_it_with_itself": 2, "bond_lengths_ang": {"Ru": [1.68]}, "height_over_the_clean_face's_outermost_heavy_atom_ang": 3.8, "binding_energy_eV": {"r²SCAN": 529.26, "RPBE": 529.35, "PBEsol": 529.52}, "shifts": [{"from": "free RuO4's O bonded to Ru", "eV": {"r²SCAN": -5.06, "RPBE": -4.97, "PBEsol": -4.87}, "initial-state_part_in_r²SCAN_eV": -1.4, "final-state_part_in_r²SCAN_eV": -3.66}], "in_r²SCAN": {"bader_charge_without_and_with_the_hole_e": [-0.63, -0.52], "species'_gain_of_bader_electrons_with_the_hole": 0.94, "correction_for_the_hole's_images_already_included_eV": 0.0}}, {"line": "Ru 3d5/2", "atom": "Ru5", "which_is": "surface Ru bonded to 2 H and 9 Ru, and to O of the species", "atoms_like_it_with_itself": 3, "bond_lengths_ang": {"H": [1.79, 1.89], "Ru": "2.60 to 2.78", "species O": [2.11]}, "height_over_the_clean_face's_outermost_heavy_atom_ang": 0.0, "binding_energy_eV": {"r²SCAN": 279.95, "RPBE": 279.95, "PBEsol": 279.93}, "shifts": [{"from": "the substrate's own line", "eV": {"r²SCAN": -0.04, "RPBE": -0.04, "PBEsol": -0.06}, "initial-state_part_in_r²SCAN_eV": -0.02, "final-state_part_in_r²SCAN_eV": -0.02}], "in_r²SCAN": {"bader_charge_without_and_with_the_hole_e": [0.29, -0.04], "range_of_the_like_atoms'_initial-state_shifts_from_this_one_eV": [-0.08, 0.04], "correction_for_the_hole's_images_already_included_eV": 0.0}}, {"line": "Ru 3d5/2", "atom": "Ru6", "which_is": "surface Ru bonded to 4 H and 9 Ru", "atoms_like_it_with_itself": 1, "bond_lengths_ang": {"H": [1.59, 1.78, 1.79, 1.79], "Ru": "2.70 to 2.75"}, "height_over_the_clean_face's_outermost_heavy_atom_ang": 0.1, "binding_energy_eV": {"r²SCAN": 279.96, "RPBE": 279.96, "PBEsol": 279.89}, "shifts": [{"from": "the substrate's own line", "eV": {"r²SCAN": -0.04, "RPBE": -0.03, "PBEsol": -0.1}, "initial-state_part_in_r²SCAN_eV": -0.17, "final-state_part_in_r²SCAN_eV": 0.13}], "in_r²SCAN": {"bader_charge_without_and_with_the_hole_e": [0.18, -0.17], "correction_for_the_hole's_images_already_included_eV": 0.0}}, {"line": "Ru 3d5/2", "atom": "Ru7", "which_is": "surface Ru bonded to 3 H and 9 Ru, and to O of the species", "atoms_like_it_with_itself": 1, "bond_lengths_ang": {"H": [1.89, 2.01, 2.01], "Ru": "2.68 to 2.74", "species O": [2.12]}, "height_over_the_clean_face's_outermost_heavy_atom_ang": 0.1, "binding_energy_eV": {"r²SCAN": 280.0, "RPBE": 279.99, "PBEsol": 279.98}, "shifts": [{"from": "the substrate's own line", "eV": {"r²SCAN": 0.01, "RPBE": 0.0, "PBEsol": -0.01}, "initial-state_part_in_r²SCAN_eV": 0.08, "final-state_part_in_r²SCAN_eV": -0.07}], "in_r²SCAN": {"bader_charge_without_and_with_the_hole_e": [0.38, 0.05], "correction_for_the_hole's_images_already_included_eV": 0.0}}], "agreement_of_the_functionals": {"shifts_whose_sign_they_agree_on": 5, "shifts_whose_sign_they_disagree_on": 0, "other_shifts_within_0.1_eV_of_zero_in_one_or_more": 3, "their_mean_span": "0.21 eV, or 7% of the shifts' mean size"}, "clean_face's_top_atoms'_binding_energies_in_r²SCAN_eV": ["Ru bonded to 3 H and 9 Ru, 0.0 Å deep: 279.77", "Ru bonded to 12 Ru, 2.1 Å deep: 280.10"], "structure": {"about": "In Å, with z along the outward normal. The atoms with lines are numbered, and the rest of the species and the slab's nearest atoms follow.", "cell_ang": [[10.788, 0.0, 0.0], [-5.394, 9.343, 0.0], [0.0, 0.0, 21.0]], "atoms": ["Ru1 0.00 0.00 0.00", "O2 -0.88 0.57 -1.61", "O3 1.39 -0.74 -0.92", "O4 -0.90 -1.24 0.70", "Ru5 -1.02 -0.85 -3.16", "Ru6 7.05 -0.90 -3.01", "Ru7 1.66 -0.88 -3.03", "O 0.55 1.37 0.81", "H 7.10 -0.87 -1.42", "H 8.40 -1.67 -2.16", "H 7.04 0.68 -2.16", "H 0.11 -1.85 -2.19", "H 5.71 -1.68 -2.12", "H 3.10 -1.72 -2.13", "H 1.71 0.94 -2.18", "Ru 0.28 1.42 -3.15", "Ru -2.32 1.44 -3.14", "Ru 0.34 -0.13 -5.26", "Ru -2.38 -0.12 -5.27", "Ru -1.03 -2.45 -5.24", "Ru 1.67 -2.44 -5.23", "Ru 3.01 -0.13 -5.23", "Ru 4.35 -0.90 -3.15", "Ru 5.71 -3.26 -3.15", "Ru 5.71 -0.12 -5.26", "Ru 7.07 -2.45 -5.25", "Ru 3.02 -3.24 -3.15", "Ru 3.06 1.46 -3.15", "Ru 5.69 1.46 -3.15", "Ru 0.33 -3.27 -3.15", "Ru 8.41 -3.26 -3.15", "H 0.30 3.02 -2.15"]}, "run_times": ["the ground state of a slab in VASP, in PBEsol and then RPBE and then r²SCAN (85 atoms): 1,433 s on 16 vCPUs (Intel Xeon).", "a core hole of a slab in VASP, in PBEsol and then RPBE and then r²SCAN, 7 runs (85 atoms): 1,463 to 2,123 s each on 16 vCPUs (AMD EPYC, Intel Xeon)."]}